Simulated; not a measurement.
{"formula": "Ni3P", "space_group": "I-4", "property": "the elastic constants, and the bulk, shear and Young's moduli", "method": {"name": "small strains, starting from the crystal as relaxed in r²SCAN", "program": "VASP 6.6.1", "run_in": "r²SCAN", "as_run": ["VASP strained the relaxed crystal, in r²SCAN."], "in_general": "The cell is strained slightly along each independent direction, its atoms are relaxed, and the elastic constants are read from the stresses, in the ground state's own method and magnetic order. The moduli are Hill's means for a dense polycrystal at 0 K. They say how a perfect crystal gives at first, and nothing of when it yields or breaks. Our DFT code, VASP or ABINIT gives the forces and stresses, and our own scripts fit the constants to them. Outside our DFT code they also relax the atoms, and they correct VASP's stress for its cutoff."}, "notes": ["VASP strained the relaxed crystal, in r²SCAN."], "values": {"bulk_modulus_in_GPa": null, "shear_modulus_in_GPa": null, "Young's_modulus_in_GPa": null}, "structure": {"cell": {"a": 8.871, "c": 4.321}, "sites": [["Ni", "8g", 0.0327, 0.1343, 0.2269], ["Ni", "8g", 0.0767, 0.6117, 0.0083], ["Ni", "8g", 0.1676, 0.7205, 0.4953], ["P", "8g", 0.0487, 0.215, 0.7308]], "relaxed_in": "r²SCAN", "starting_structure": "a measured one from the Crystallography Open Database"}, "notes_on_the_results": {"notes": ["Stiffness: no result. A strained cell's calculation didn't finish."]}, "run_times": {"this_calculation": ["The learned potential PET-OMat, finite-difference Hessian to precondition DFT's relaxation, 3 runs (16 atoms): 13 to 16 s each on 4 vCPUs (Intel Xeon), summing to 43 s.", "VASP, r²SCAN relaxation in a fixed cell for the elastic constants, 2 runs (16 atoms, 13×13×13 k-mesh, 4 steps): 4.0 to 4.3 h each on 32 vCPUs (Intel Xeon).", "VASP, r²SCAN relaxation in a fixed cell for the elastic constants, unfinished (16 atoms, 13×13×13 k-mesh): 10 h on 32 vCPUs (Intel Xeon).", "Together these used 585 vCPU-hours."]}}